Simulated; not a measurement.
{"formula": "K2Cu3P4O12F4", "space_group": "P2_1/c", "property": "orbital make-up of the electronic states", "method": {"name": "r²SCAN+U (U = 3 eV on Cu), with Löwdin's projections of the states", "program": "our DFT code", "known_error": "In our tests on eleven compounds of Cr to Ni, VASP's U, which acts on other orbitals than our DFT code's, gave the d states 1 to 9 points more of the valence edge, in one made the lowest empty state another band's, and moved the d states' centre up by up to 0.4 eV and the anion's p down by up to 0.6 in the five where those were compared, while another choice of orbitals often changes a share by 10 to 60% of itself."}, "notes": ["Our DFT code projects the states on free atoms' orbitals, made orthogonal by Löwdin's method, and our own script averages over energy, so counts and shares are approximate.", "A shell's centre is the mean energy of the middle 80% of its filled states, over all its element's atoms, and its marks are the means around their 10% and 90% points. Its count includes its share of the bonds, so a formally empty shell has one too.", "What a shell has below the lowest energy that is counted, as in the 2s bands of N, O and F, is left out, so its count can be short.", "Energies are from the valence-band top, and states are counted down to −12 eV, or −17 for K 3p. A shell may have gaps between its marks, so its centre is a mean and needn't be a level. Weight in a distant band can pull a mark far out, and the centre too.", "The U lowers the filled states of the shell that it acts on and raises the empty ones, so these figures depend on its size.", "The shares of the highest filled and the lowest empty state are means over any states that are degenerate with them. Those within 0.3 eV can differ, since a flatter band nearby can outweigh that state.", "The rest of the states lies in shells that aren't named, such as most elements' outer s, or in no orbital, as between the atoms. Most metals' empty p shells aren't projected on, so their neighbours' counts and shares take in part of that weight.", "The remaining notes are on the crystal's structure and ground state.", "In our tests on ten oxides and oxychlorides of divalent Cu, the gap in r²SCAN with a U missed measured ones by 0.4 eV on average, and was from 1.0 too narrow to 0.4 too wide.", "r²SCAN+U can choose the wrong magnetic order, or give one to a crystal that really has none."], "caution": "The crystal's structure or ground state is in some doubt; see the notes after the results.", "values": {"filled_shells": {"K 3p": {"electrons_per_atom": 6.0, "centre_eV": -11.02, "lower_mark_eV": -11.1, "upper_mark_eV": -10.9}, "Cu 3d": {"electrons_per_atom": 9.2, "centre_eV": -3.25, "lower_mark_eV": -5.4, "upper_mark_eV": -1.3}, "P 3p": {"electrons_per_atom": 1.0, "centre_eV": -5.35, "lower_mark_eV": -7.4, "upper_mark_eV": -2.2}, "O 2p": {"electrons_per_atom": 5.1, "centre_eV": -2.94, "lower_mark_eV": -6.4, "upper_mark_eV": -0.6}, "F 2p": {"electrons_per_atom": 5.5, "centre_eV": -5.43, "lower_mark_eV": -8.4, "upper_mark_eV": -3.3}}, "shares_within_0.3_eV_of_the_valence_band_top_percent": {"O 2p": 84, "Cu 3d": 13, "F 2p": 1, "the rest": 2}, "shares_within_0.3_eV_of_the_conduction_band_bottom_percent": {"Cu 3d": 72, "O 2p": 20, "P 3p": 1, "F 2p": 1, "the rest": 6}, "shares_of_the_highest_filled_state_percent": {"O 2p": 77, "Cu 3d": 21, "the rest": 2}, "shares_of_the_lowest_empty_state_percent": {"Cu 3d": 71, "O 2p": 19, "P 3p": 2, "F 2p": 2, "the rest": 6}, "other_spins_edge_below_the_valence_band_top_eV": 0.17, "other_spins_edge_above_the_conduction_band_bottom_eV": 0.2, "top_and_bottom_have_opposite_spins": true}, "structure": {"cell": {"a": 11.337, "b": 5.119, "c": 13.83, "beta": 127.21}, "sites": [["K", "4e", 0.3096, 0.0241, 0.9712], ["Cu", "2a", 0, 0, 0], ["Cu", "4e", 0.2831, 0.5117, 0.1742], ["P", "4e", 0.0253, 0.5043, 0.8893], ["P", "4e", 0.4318, 0.0137, 0.3147], ["O", "4e", 0.0712, 0.7155, 0.4313], ["O", "4e", 0.1023, 0.1871, 0.497], ["O", "4e", 0.1374, 0.5493, 0.2042], ["O", "4e", 0.3192, 0.5961, 0.6889], ["O", "4e", 0.4085, 0.2026, 0.829], ["O", "4e", 0.4073, 0.0564, 0.6261], ["F", "4e", 0.0976, 0.0569, 0.3248], ["F", "4e", 0.4046, 0.641, 0.8994]], "relaxed_in": "r²SCAN+U (U = 3 eV on Cu)", "starting_structure": "a measured one from the Crystallography Open Database"}, "ground_state": {"method": "r²SCAN+U", "program": "our DFT code", "energy_above_hull_meV_per_atom": 0, "magnetic_order": "ferrimagnetic", "kind_of_order_is_decided_in_this_method": false}, "notes_on_the_results": {"notes": ["The highest energy at which K 3p holds most of the states is −10.92 eV, and the next band begins 1.65 eV above that.", "The remaining notes are on the crystal's structure and ground state.", "The magnetic order is undecided, since the lowest states are too close to rank with confidence.", "The gap depends on the order: in r²SCAN+U and on the same k-points, another state, with opposed spins and no net moment, has a gap that is 0.19 eV wider.", "The electrons with a U may settle in several states, and this is the lowest that a search found in this cell."]}, "run_times": {"this_property": ["Our DFT code, r²SCAN+U single point with density of states (50 atoms, 45 k-points, 275-point k-mesh for the density of states, spin-polarised): 13 min on 16 vCPUs (AMD EPYC)."]}}